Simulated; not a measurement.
{"formula": "Rh2VGe", "space_group": "I4/mmm", "property": "electric field gradients and quadrupole couplings", "method": {"name": "r²SCAN", "program": "dft", "known_error": "In our tests on 74 crystals, none a known magnet or with a U, 83 quadrupole couplings lay typically 10% from the measured ones, but small ones can be far off, and in four salts with nearly degenerate d orbitals Fe's Mössbauer splittings were mostly 1.6 to 3 times too large."}, "notes": ["The gradients are for atoms at rest. Vzz is the tensor's principal value of largest size. A coupling is the size of eQVzz/h, for the isotope's tabulated quadrupole moment Q (Stone, IAEA, INDC(NDS)-0833, 2021).", "The remaining notes are on the crystal's structure and ground state.", "r²SCAN can give a metal moments that are too large, or that the real one lacks, and can choose the wrong order."], "caution": "Some of these results are doubtful; see the notes after them.", "structure": {"cell": {"a": 3.917, "c": 7.125}, "sites": [["Rh", "4d", 0, 0.5, 0.25], ["V", "2a", 0, 0, 0], ["Ge", "2b", 0, 0, 0.5]], "relaxed_in": "r²SCAN", "starting_structure": "a calculated one from the Alexandria database"}, "values": {"sites": {"Rh": {"Vzz_1e21_V_per_m2": 2.53, "asymmetry": 0.09}, "V": {"Vzz_1e21_V_per_m2": -4.12, "asymmetry": 0.12, "Vzz_axis": "along c", "isotope": "51V", "quadrupole_coupling_size_MHz": 5.18, "highest_NQR_line_MHz": 1.11}, "Ge": {"Vzz_1e21_V_per_m2": 1.59, "asymmetry": 0.81, "isotope": "73Ge", "quadrupole_coupling_size_MHz": 7.53, "highest_NQR_line_MHz": 1.18}}}, "ground_state": {"method": "r²SCAN", "program": "dft", "energy_above_hull_meV_per_atom": 0, "magnetic_order": "ferromagnetic", "kind_of_order_is_decided_in_this_method": false}, "notes_on_the_results": {"notes": ["By Löwdin's projections, V's d orbitals hold 3.82 electrons, and dxy + dx²−y² − (dxz + dyz)/2 − dz² is −0.14, with z along the axis of Vzz. These counts move charge from anions to cations, so they compare only between sites with like neighbours, and to about 0.03 electron. A positive imbalance makes Vzz more positive, but uneven p orbitals, which aren't counted, often outweigh it.", "At Rh and Ge, a coarser mesh of k-points may change the gradient by up to a quarter, or by 0.04 × 10²¹ V/m² where it is small.", "The gradients are those of the magnetic state, whose order, uneven filling of the orbitals or slight distortion can give a site a gradient or an asymmetry that the structure's symmetry forbids. Where it makes a site's atoms differ, the largest is given. Vzz runs from −4.12 to +3.35 at V, from −2.46 to +2.53 at Rh and from −0.80 to +1.59 at Ge. An NQR line leaves out the hyperfine field of that order, which would split it.", "Where the asymmetry is near 1, Vzz's sign and axis say little.", "The remaining notes are on the crystal's structure and ground state.", "The magnetic order is undecided, since an order that lay near or below parallel spins in rougher runs has no final run on this structure.", "A distortion to a lower symmetry shifts atoms by up to 0.10 Å, which is averaged out in the structure that is given."]}, "run_times": {"this_property": ["r²SCAN single point with electric field gradients, 2 runs (16 atoms, spin-polarised): 71 s (480 k-points) and 86 s (864 k-points) on 16 vCPUs (AMD EPYC).", "r²SCAN single point (16 atoms, 1,440 k-points, spin-polarised): 3.8 min on 16 vCPUs (AMD EPYC).", "Together these used 1.7 vCPU-hours."]}}